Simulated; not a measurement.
{"formula": "RbMnPO4", "space_group": "P2_1", "property": "relaxed structure and formation energy", "method": {"name": "r²SCAN+U (U = 1.7 eV on Mn)", "program": "dft", "known_error": "On oxides and halides with a U in our tests, it missed measured formation enthalpies by 0.03 eV per atom and volumes by 1% on average. Its competing phases and elements may have used any of our builds. Put on one zero, their energies agreed within 0.13 meV per atom in nine of ten, but about one magnetic run in fifty ended in another state."}, "notes": ["A learned potential took the relaxation's first steps, and DFT finished it. No distortion of lower symmetry was looked for, except any that an order of spins or orbitals brings, so the crystal may be unstable against one.", "The hull is built from a list of measured and predicted phases of these elements, in the same method. Most of those were relaxed by a learned potential and then loosely by DFT, which in a few left the potential's cell as it was.", "The energies of the metals with a U, and of O₂, F₂ and Cl₂, each have a shift that is fitted to measured formation enthalpies.", "A label such as Rb1 counts that element's sites, in the structure's order.", "The formation energy is relative to bcc Rb, Mn's fitted energy, black P (measured enthalpies usually start from red P or else from white P, which lies higher) and O₂'s fitted energy.", "Our list of phases has no other structure of this formula, so none was compared.", "In our tests on oxides of divalent Mn or Ni, the gap in r²SCAN with a U was mostly too narrow, by up to 1.8 eV.", "r²SCAN+U can choose the wrong magnetic order, or give one to a crystal that really has none."], "caution": "Some of these results are doubtful; see the notes after them.", "structure": {"cell": {"a": 8.991, "b": 5.451, "c": 9.14, "beta": 90.56}, "sites": [["Rb", "2a", 0.0094, 0, 0.2012], ["Rb", "2a", 0.4891, 0.4584, 0.6907], ["Mn", "2a", 0.1612, 0.015, 0.5686], ["Mn", "2a", 0.3265, 0.4534, 0.091], ["P", "2a", 0.2048, 0.4731, 0.4236], ["P", "2a", 0.3014, 0.9554, 0.8993], ["O", "2a", 0.0518, 0.3884, 0.4848], ["O", "2a", 0.1884, 0.0631, 0.7889], ["O", "2a", 0.1879, 0.5337, 0.2598], ["O", "2a", 0.2652, 0.6962, 0.5073], ["O", "2a", 0.2675, 0.6801, 0.9231], ["O", "2a", 0.2867, 0.0913, 0.047], ["O", "2a", 0.3067, 0.2497, 0.4505], ["O", "2a", 0.4599, -0.0139, 0.8391]], "relaxed_in": "r²SCAN+U (U = 1.7 eV on Mn)", "before_relaxation": {"source": "a calculated one from the Materials Project", "space_group": "P2_1", "cell": {"a": 9.098, "b": 5.524, "c": 9.36, "beta": 90.35}, "sites": [["Rb", "2a", 0.0065, 0, 0.1997], ["Rb", "2a", 0.4886, 0.4688, 0.6896], ["Mn", "2a", 0.1596, 0.0213, 0.5681], ["Mn", "2a", 0.3265, 0.4681, 0.0926], ["P", "2a", 0.2071, 0.478, 0.4269], ["P", "2a", 0.298, 0.9701, 0.9004], ["O", "2a", 0.0531, 0.3893, 0.4831], ["O", "2a", 0.1888, 0.0682, 0.786], ["O", "2a", 0.1946, 0.5424, 0.2659], ["O", "2a", 0.2635, 0.6996, 0.5122], ["O", "2a", 0.2651, 0.6967, 0.9283], ["O", "2a", 0.2758, 0.1131, 0.0425], ["O", "2a", 0.3091, 0.2563, 0.4548], ["O", "2a", 0.458, 0.0017, 0.8461]]}}, "values": {"formation_energy_eV_per_atom": -2.488, "energy_above_hull_meV_per_atom": 0, "band_gap_eV": 3.55, "gap_is_direct": true, "least_direct_gap_eV": 3.55, "density_g_per_cm3": 3.49, "volume_Å3_per_atom": 16.0, "magnetic_order": "antiferromagnetic", "kind_of_order_is_decided_in_this_method": true, "net_moment_μB_per_formula_unit": 0.0, "dimensions_of_bonding": 3, "is_polar": true, "nearest_neighbours_Å": {"P–O": 1.53, "Mn–O": 2.03, "Rb–O": 2.76}, "neighbours": {"Rb1": "8 O at 2.90 to 3.55 Å [2 more O at 3.75 to 3.80 Å]", "Rb2": "8 O at 2.76 to 3.21 Å [1 more O at 3.58 Å]", "Mn1": "5 O at 2.04 to 2.38 Å [distorted MnO₅ square pyramid]", "Mn2": "4 O (1 at 2.03, 2 at 2.04 and 1 at 2.05 Å) [MnO₄ tetrahedron, angles 104 to 115°]", "P1 and P2": "4 O at 1.53 to 1.56 Å", "O1": "1 P at 1.56 Å, 2 Mn at 2.09 and 2.38 Å and 2 Rb at 2.99 and 3.37 Å", "O2": "1 P at 1.54 Å, 1 Mn at 2.04 Å (P–O–Mn 132°) and 3 Rb (1 at 2.97, 1 at 3.55 and 1 at 3.58 Å)", "O3, O4, O5, O6 and O8": "1 P at 1.53 to 1.55 Å, 1 Mn at 2.03 to 2.05 Å (P–O–Mn 128 to 139°) and 2 Rb at 2.90 to 3.36 Å", "O7": "1 P at 1.54 Å, 1 Mn at 2.13 Å (P–O–Mn 101°) and 2 Rb at 2.76 and 2.96 Å"}, "shortest_distances_of_other_pairs_Å": {"Rb–P": 3.52, "Rb–Mn": 3.61}, "lowest_mixture_of_other_formulas": [{"formula": "RbMn4(PO4)3", "space_group": "Pnnm", "share_of_atoms": 0.714, "formation_energy_eV_per_atom": -2.457, "structure_is_from": "the Materials Project"}, {"formula": "Rb3PO4", "space_group": "Pnma", "share_of_atoms": 0.286, "formation_energy_eV_per_atom": -2.431, "structure_is_from": "the Materials Project"}], "energy_above_that_mixture_meV_per_atom": -39}, "notes_on_the_results": {"notes": ["Through its 5 O, Mn1 shares an edge with 1 P, and corners with 2 Mn (Mn–O–Mn 137°) and 3 P. Through its 4 O, Mn2 shares corners with 4 P. Through its 4 O, P1 shares an edge with 1 Mn, and corners with 3 Mn. Through its 4 O, P2 shares corners with 4 Mn. That count leaves out Rb.", "In rougher runs, whose k-points may differ, another magnetic order lies only 2.6 meV per Mn above the one that is given, and has a gap in r²SCAN+U that is about 0.3 eV narrower.", "Occupations of the d shells' natural orbitals, out of 1 for each spin, with U = 1.7 eV on Mn: Mn1, majority 1.00 × 2, 0.99 × 3 and minority 0.08, 0.07, 0.05, 0.04, 0.03; Mn2, majority 1.00 × 2, 0.99 × 3 and minority 0.07 × 3, 0.04, 0.03.", "The band gap is direct, at Γ. The valence bands are as high at the zone-boundary point k = (0.5, 0, 0), to within 0.01 eV. Here k is in the reciprocal axes of the conventional cell."]}, "run_times": {"relaxation_and_ground_state": ["The learned potential PET-OMat, first guess at the structure, which DFT may not use (28 atoms): 9 s on 4 vCPUs (Intel Xeon).", "r²SCAN+U single point, 24 runs (spin-polarised): from 12 s (28 atoms, 24 k-points, light settings) to 65 s (28 atoms, 90 k-points) on 16 vCPUs (AMD EPYC), summing to 11 min.", "r²SCAN+U relaxation (28 atoms, 24 k-points, spin-polarised, 7 steps): 39 s on 16 vCPUs (AMD EPYC).", "r²SCAN+U single point with band energies, 2 runs (28 atoms, 90 k-points, spin-polarised): 56 s (bands at 15 k-points) and 2.2 min (bands at 69 k-points) on 16 vCPUs (AMD EPYC).", "Together these used 3.9 vCPU-hours."]}}